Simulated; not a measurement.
{"material": "amorphous Sb₂₂Ge₂₀Se₃₁Te₂₇", "nominal_atomic_percent": {"Ge": 20.0, "Sb": 22.0, "Se": 31.0, "Te": 27.0}, "how_its_cells_were_made": "A learned potential (a NEP) cooled 6 melts of about 100 atoms (starting temperature 1200 K) at 0.7 K/ps, under 0.3 GPa, and another, PET-MAD, annealed them. VASP, in r²SCAN+rVV10 without spin, then relaxed each glass's atoms and volume at 0 K. The melts were cooled under a load, which was chosen to bring six trial glasses near their measured densities. So fast a quench leaves more disorder than a real glass has, and the composition may really crystallise or unmix.", "cells": 6, "density": {"method": "The volume that VASP's r²SCAN+rVV10 gave after the learned potential's quench.", "known_error": "It was about 4% under the measured density in 32 chalcogenide glasses and films.", "g_per_cm3": 5.3}, "thermal_conductivity": {"method": "Calculated by the harmonic theory of Allen and Feldman, in r²SCAN+rVV10 without spin, by our plane-wave PAW DFT code. That relaxed each cell's atoms again at its volume, to 0.003 eV/Å, and found its force constants by perturbation theory, at 300 eV and Γ. They were interpolated to 4×4×4 wavevectors, with the long-ranged forces of the Born charges. Those forces are left out in cells 2 and 5, where the filled and empty levels at that k-point, which may be a defect's, lie within 0.5 eV, and the levels there are smeared by 0.05 eV. A mode's diffusivity sums its couplings to the others by the heat flux, and we gave that sum's delta function a Gaussian's standard deviation of 0.32 to 0.33 meV, which is four spacings of the lower half of the modes. The modes have Bose–Einstein statistics, and the structure is frozen at every temperature. Anharmonicity, the long free paths of sound waves, any electrons' heat and a film's interfaces are left out.", "known_error": "It usually reads low, and it failed its check on changes. For about 35 chalcogenide glasses and films at room temperature, it gave a median of about 0.75 of the measured value, and 0.6 to 1.15 for eight in ten. Most bulk selenides read about 0.7, as did Ge₂Sb₂Te₅, the best-measured film, while one laboratory's films and two Te-rich glasses mostly read high. It followed the changes among bulk Ge–Ga–Se glasses, but among like tellurides it did worse than assuming none. Other temperatures are unchecked, and many such glasses soften or crystallise below 600 K.", "numerical_tests": "In tests on about ten chalcogenide cells, another k-point moved the value at 300 K by up to 4%, and the recommended 500 eV by about 1% at most. Leaving out the Born charges' forces lowered it by 2 to 6%. VASP's force constants, with our own sum, gave 7% more in one cell. Twice the atoms moved GeSe₂'s by −1 ± 3%.", "cautions": ["Some of these results are doubtful; see the notes after them."], "at_300_k_w_per_m_k": 0.153, "its_standard_error_over_the_cells": 0.005, "by_cell_at_300_k_w_per_m_k": {"1": 0.146, "2": 0.15, "3": 0.144, "4": 0.15, "5": 0.152, "6": 0.176}, "thermal_diffusivity_at_300_k_mm2_per_s": 0.12, "by_temperature_w_per_m_k": {"100 K": 0.141, "150 K": 0.148, "200 K": 0.151, "250 K": 0.152, "300 K": 0.153, "400 K": 0.154, "500 K": 0.154, "600 K": 0.154}, "notes_on_the_results": {"cautions": ["In cell 6, some interpolated modes away from Γ are imaginary, and are left out."]}}, "minimum_thermal_conductivity": {"method": "Cahill and Pohl's formula, for comparison, with the speeds of sound from Voigt's averages of VASP's r²SCAN+rVV10 elastic constants. For those a learned potential proposed how the ions follow a strain.", "known_error": "It reads high. For about 35 chalcogenides, the value at 300 K was a median 1.3 times the measured one, and 1.1 to 2.1 for eight in ten. Such cells' Young's moduli average about 14% under the measured ones, so the speeds are probably a little low.", "longitudinal_and_transverse_speeds_km_per_s": [2.34, 1.27], "at_300_k_w_per_m_k": 0.27, "at_high_temperature_w_per_m_k": 0.27}, "thermodynamics": {"method": "Our harmonic sums over the same r²SCAN+rVV10 modes of our DFT code, at constant volume.", "known_error": "They weren't checked against measurements. They leave out anharmonicity, expansion, the glass transition and the configurational entropy.", "heat_capacity_j_per_g_k": {"100 K": 0.193, "150 K": 0.219, "200 K": 0.231, "250 K": 0.237, "300 K": 0.24, "400 K": 0.244, "500 K": 0.246, "600 K": 0.247}, "vibrational_entropy_at_300_k_j_per_k_and_mole_of_atoms": 45.5, "zero_point_energy_mev_per_atom": 21.5}, "vibrations": {"method": "Our sums over the same harmonic r²SCAN+rVV10 modes and Allen–Feldman diffusivities of our DFT code, with the cells pooled. A participation ratio is 1 where all atoms share a mode's energy equally.", "known_error": "They weren't checked against measurements. In four cells of various glasses, VASP's wavenumbers agreed within about 5 cm⁻¹ (root mean square). So small a cell describes the lowest band poorly, and overstates a localised mode's participation ratio.", "columns": ["per cent of the modes", "their mean diffusivity in mm²/s", "per cent of the conductivity at 300 K", "their mean participation ratio at Γ", "per cent of the infrared intensity at Γ, by the Born charges of cells 1, 3, 4 and 6"], "by_wavenumber_per_cm": {"0 to 20": [2.6, 0.482, 10.9, 0.37, 0.9], "20 to 40": [10.2, 0.285, 25.1, 0.47, 3.7], "40 to 60": [13.4, 0.2, 23.0, 0.48, 5.6], "60 to 80": [13.4, 0.143, 16.4, 0.46, 7.2], "80 to 100": [11.0, 0.1, 9.3, 0.39, 9.4], "100 to 120": [7.6, 0.07, 4.5, 0.25, 9.2], "120 to 140": [6.3, 0.05, 2.6, 0.2, 10.8], "140 to 160": [8.1, 0.048, 3.2, 0.2, 11.8], "160 to 180": [7.0, 0.043, 2.5, 0.18, 13.2], "180 to 200": [6.1, 0.029, 1.4, 0.13, 9.0], "200 to 220": [5.3, 0.017, 0.7, 0.09, 6.0], "220 to 240": [2.8, 0.008, 0.2, 0.06, 2.9], "240 to 260": [2.4, 0.006, 0.1, 0.05, 4.4], "260 to 280": [2.2, 0.005, 0.1, 0.05, 3.1], "280 to 300": [1.6, 0.003, 0.0, 0.04, 2.4], "300 to 320": [0.1, 0.001, 0.0, 0.03, 0.2]}}, "dielectric_response": {"method": "Perturbation theory in r²SCAN+rVV10 by our DFT code, on one shifted k-point, with the ions' part from the harmonic modes at Γ. One soft mode can dominate that part in a cell, so these are medians over cells 1, 3, 4 and 6.", "known_error": "These weren't checked against measurements, and defect levels in a quenched cell's gap can inflate them. In 99 chalcogenide cells the electronic constant was a median 6% above that of a method in VASP, and the static one 9%. In cells 1, 3, 4 and 6, the program warned that the k-points may be too few for this response.", "electronic_dielectric_constant": 14.5, "static_dielectric_constant": 29.2, "mean_born_charges_e": {"Ge": 2.26, "Sb": 2.99, "Se": -2.17, "Te": -1.66}}, "run_times": ["r²SCAN+rVV10 relaxation, perturbation theory with a field and Allen–Feldman sums in our DFT code, 4 runs (100 atoms): 1,121 to 1,425 s each on 16 vCPUs (AMD EPYC).", "r²SCAN+rVV10 relaxation, perturbation theory and Allen–Feldman sums in our DFT code, 2 runs (100 atoms): 1,201 to 1,228 s each on 16 vCPUs (AMD EPYC)."]}